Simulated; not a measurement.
{"formula": "Zn", "space_group": "P6_3/mmc", "property": "relaxed structure and ground state", "method": {"name": "PBE+D3", "program": "dft", "in_general": "The crystal is relaxed with density functional theory in a plane-wave PAW code, using PBE+D3, with spin. That is PBE, a GGA functional, with the D3(BJ) correction for dispersion forces. DFT starts from a learned potential's guess (PET-MAD or PET-OMat) where that lies near the starting structure, and from the starting structure too where the guess goes far. A few collinear magnetic orders are tried wherever a moment survives, and the relaxation keeps the starting symmetry unless such an order lowers it. All this is at 0 K, for perfectly ordered crystals, without zero-point energy, spin–orbit coupling or a Hubbard U."}, "values": {"volume_Å3_per_atom": 14.2, "density_g_per_cm3": 7.65, "formation_energy_eV_per_atom": 0.0, "band_gap_eV": 0.0, "magnetic_order": "none"}, "structure": {"cell": {"a": 2.625, "c": 4.759}, "sites": [["Zn", "2c", "1/3", "2/3", 0.25]], "relaxed_in": "PBE+D3", "starting_structure": "a measured one from the Crystallography Open Database", "before_relaxation": {"space_group": "P6_3/mmc", "cell": {"a": 2.665, "c": 4.947}, "sites": [["Zn", "2c", "1/3", "2/3", 0.25]]}}, "measured": ["Measured at an unlisted temperature: a = 2.665 Å and c = 4.947 Å (Wyckoff, Crystal Structures, volume 1, 1963; COD 9008522). The relaxed volume is 6.7% smaller."], "notes_on_the_results": {"notes": ["Relaxed Zn: space group P6_3/mmc, 2 atoms in the primitive cell, 14.20 Å³ per atom, 7.65 g/cm³", "Neighbours: Zn has 12 Zn (6 at 2.62 and 6 at 2.82 Å) [anticuboctahedron].", "DFT ends in this structure both from the starting structure and from a learned potential's guess.", "Formation energy: 0.000 eV per atom, from hcp Zn (space group P6_3/mmc).", "Magnetism: no moments. No lower state came from starting with parallel spins.", "Band gap (PBE+D3): none, so it is a metal. The density of states at the Fermi level, averaged over about 0.1 eV, is 0.19 per eV per atom."]}, "run_times": {"this_calculation": ["PBE+D3 single point, 4 runs (2 atoms): from 1 s (405 k-points, spin-polarised) to 3 s (2,304 k-points, spin-polarised, light settings) on 4 vCPUs (AMD EPYC), summing to 6 s.", "PBE+D3 relaxation, 5 runs (2 atoms): from 1 s (1,568 k-points, 2 steps) to 15 s (3,610 k-points, 11 steps) on 4 vCPUs (AMD EPYC), summing to 37 s.", "PBE+D3 single point with band energies (2 atoms, 1,800 k-points, bands at 540 k-points): 2 s on 4 vCPUs (AMD EPYC).", "s-dftd3, D3 dispersion energies at several volumes (2 atoms): 1 s on 4 vCPUs (AMD EPYC).", "Together these used 3.1 vCPU-minutes."]}}